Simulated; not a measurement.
{"formula": "Sr2Hf3O8", "space_group": "C2/m", "property": "effective masses", "method": {"name": "r²SCAN without spin–orbit coupling or phonons, as the bare bands' conductivity masses, averaged over each edge's carriers at 300 K", "program": "The DFT code and BoltzTraP2 26.3.1"}, "notes": ["A carrier's mass is the harmonic mean over directions.", "The distance to the next band is the least at one k-point, among the states within 0.1 eV of the edge.", "Coordinates of k are in the reciprocal axes of the conventional cell.", "The remaining notes are on the crystal's structure and ground state.", "The gap in r²SCAN is typically 20 to 30% too narrow, by our tests."], "caution": "Some of these results are doubtful; see the notes after them.", "values": {"electron_mass_mₑ": 1.2, "electron_masses_by_direction_mₑ": {"at 4° from c": 0.82, "along b": 1.3, "at 4° from the normal to the bc plane": 2.3}, "electron_density_of_states_mass_mₑ": 1.7, "effective_density_of_conduction_states_at_300_K_per_cm3": 5.5e+19, "conduction_bottom_at": "zone-boundary point k = (0, 0, 0.5)", "distance_to_the_next_conduction_band_eV": 0.15, "hole_mass_mₑ": 3.1, "hole_masses_by_direction_mₑ": {"along b": 1.7, "at 7° from c": 3.8, "at 7° from the normal to the bc plane": 8.6}, "hole_density_of_states_mass_mₑ": 5.8, "effective_density_of_valence_states_at_300_K_per_cm3": 3.5e+20, "valence_top_at": "near k = (0, 0.49, 0.5)", "distance_to_the_next_valence_band_eV": 0.07}, "structure": {"cell": {"a": 11.861, "b": 6.515, "c": 5.451, "beta": 110.73}, "sites": [["Sr", "4i", 0.2799, 0, 0.8408], ["Hf", "2a", 0, 0, 0], ["Hf", "4h", 0, 0.2629, 0.5], ["O", "4i", 0.0961, 0, 0.4073], ["O", "4i", 0.3968, 0, 0.5441], ["O", "8j", 0.1027, 0.2169, 0.8913]], "relaxed_in": "r²SCAN", "starting_structure": "a calculated one from the Alexandria database"}, "ground_state": {"method": "r²SCAN", "program": "dft", "energy_above_hull_meV_per_atom": 69, "magnetic_order": "none"}, "notes_on_the_results": {"on_the_method": {"known_error": "We have no test on bands as narrow as its holes', whose masses depend strongly on the functional, and whose real carriers often hop as small polarons, while in our tests the electrons' masses of 12 semiconductors were 8% off HSE06's."}}, "run_times": {"this_property": ["r²SCAN single point with band energies, 5 runs (13 atoms, 48 k-points): from 8 s (bands at 88 k-points) to 20 s (bands at 320 k-points) on 16 vCPUs (AMD EPYC), summing to 76 s.", "r²SCAN single point with band energies (13 atoms, 48 k-points, bands at 1 k-point): 7 s on 4 vCPUs (AMD EPYC).", "BoltzTraP2, band interpolation and Boltzmann transport (13 atoms, 7 bands, 606 irreducible k-points): 8 s on 4 vCPUs (Intel Xeon).", "Together these used 21 vCPU-minutes."]}}